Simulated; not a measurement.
{"formula": "K3NaOs2O8", "space_group": "P-3m1", "property": "band gap", "method": {"name": "HSE06, without phonons or spin–orbit coupling", "program": "dft", "known_error": "In our one test on a magnet of a 4d or 5d metal HSE06's gap was about 2 eV wider than the measured one, and in 44 magnetic insulators of 3d metals it missed by 0.7 eV on average."}, "notes": ["Whether the gap is direct is judged in the zone of the magnetic cell, which is twice as large as the crystal's primitive cell and folds its bands.", "Spin–orbit coupling, which is left out, may change this gap.", "An atomic sphere holds only a third to three quarters of a 4d or 5d ion's spin.", "The remaining notes are on the crystal's structure and ground state.", "The magnetic orders were compared without spin–orbit coupling, which is strong on Os, and can change which is lowest.", "r²SCAN can choose the wrong magnetic order, or give one to a crystal that really has none."], "values": {"band_gap_eV": 2.45, "gap_type": "indirect", "least_direct_gap_eV": 2.5, "band_gap_with_spin_orbit_eV": null, "sizes_of_the_largest_moments_within_atomic_spheres_μB": {"Os": 0.69, "O": 0.18}}, "structure": {"cell": {"a": 5.94, "c": 7.673}, "sites": [["K", "1a", 0, 0, 0], ["K", "2d", "1/3", "2/3", 0.3568], ["Na", "1b", 0, 0, 0.5], ["Os", "2d", "1/3", "2/3", 0.7953], ["O", "2d", "1/3", "2/3", 0.0256], ["O", "6i", 0.1744, 0.8256, 0.6973]], "relaxed_in": "r²SCAN", "starting_structure": "a calculated one, made by putting other elements into a structure from the Materials Project or the Crystallography Open Database and relaxing it with the learned potential PET-OMat"}, "ground_state": {"method": "r²SCAN", "program": "dft", "energy_above_hull_meV_per_atom": 62, "band_gap_eV": 1.25, "band_gap_with_spin_orbit_eV": 1.11, "magnetic_order": "antiferromagnetic"}, "notes_on_the_results": {"notes": ["HSE06 with spin–orbit coupling isn't set up here for magnets. The change that the coupling makes in r²SCAN would leave a gap of 2.31 eV, but what it does to this partly filled shell there needn't hold in HSE06."]}, "run_times": {"this_property": ["HSE06 single point with band energies (28 atoms, 24 k-points, bands at 7 k-points, spin-polarised): 3.1 min on 16 vCPUs (Intel Xeon)."]}}